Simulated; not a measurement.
{"formula": "Na6NpO6", "space_group": "R-3", "property": "Bader charges", "method": {"name": "r²SCAN+U (U = 1 eV on Np), with Bader's analysis of the density", "program": "our DFT code", "known_error": "In our tests on over 100 crystals, our DFT code's and VASP's mean charges of an element differed by 0.01 e in the median, and by about 0.3 e at most, in perchlorates, where our DFT code's match a calculation with all the electrons."}, "notes": ["A Bader charge is not an oxidation state: in a salt it's usually smaller, and in an alloy it also counts how the atoms share the space.", "Our own script averages the atoms' charges, and gives any maximum of the density on a bond between two like atoms of a non-metal or metalloid to those atoms.", "The values leave out spin–orbit coupling.", "The remaining notes are on the crystal's structure and ground state.", "The ground state's moments on neptunium are the spins alone, without the orbital moments that spin–orbit coupling brings. The real moments on neptunium, and their order, may be quite different, or they may vanish.", "With spin–orbit coupling a gap in r²SCAN+U is usually too narrow, so it needn't be nearer the real one than the gap without.", "r²SCAN+U can choose the wrong magnetic order, or give one to a crystal that really has none."], "caution": "The crystal's structure or ground state is in some doubt; see the notes after the results.", "structure": {"cell": {"a": 9.039, "c": 7.634}, "sites": [["Na", "18f", 0.0428, 0.2604, 0.6694], ["Np", "3a", 0, 0, 0], ["O", "18f", 0.0481, 0.2078, 0.1592]], "relaxed_in": "r²SCAN+U (U = 1 eV on Np)", "starting_structure": "a guess, made by putting other elements into another crystal's structure, and relaxing or resizing it with learned potentials"}, "values": {"mean_charges_e": {"Na": 0.86, "Np": 2.73, "O": -1.31}, "mean_basin_volumes_Å3": {"Na": 8.8, "Np": 14.2, "O": 18.1}}, "ground_state": {"method": "r²SCAN+U", "program": "our DFT code", "energy_above_hull_meV_per_atom": 0, "magnetic_order": "ferromagnetic", "kind_of_order_is_decided_in_this_method": false}, "notes_on_the_results": {"notes": ["The basins leave out 3% of the cell, where the density is under 0.001 electrons per bohr³.", "The remaining notes are on the crystal's structure and ground state.", "The magnetic order is undecided, since the lowest states are too close to rank with confidence.", "The gap depends on the order: in r²SCAN+U and on the same k-points, another state, with opposed spins and no net moment, has a gap that is 0.12 eV wider."]}, "run_times": {"this_property": ["Our DFT code, r²SCAN+U single point with Bader charges (13 atoms, 256 k-points, spin-polarised): 11 s on 16 vCPUs (AMD EPYC)."]}}